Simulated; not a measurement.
{"formula": "Y2Ir3Al5", "space_group": "Cmc2_1", "property": "Mössbauer parameters", "of": {"nucleus": "193Ir"}, "method": {"name": "r²SCAN", "program": "dft", "known_error": "These runs use's own PAW data, which differ from the ground state's."}, "notes": ["Spin–orbit coupling is left out, which can move the gradients at and beside Ir. In our tests it moved some heavy elements' by next to nothing, and Bi's in Bi₂Se₃ by over half."], "structure": {"cell": {"a": 4.254, "b": 24.724, "c": 6.772}, "sites": [["Y", "4a", 0, 0.0231, 0], ["Y", "4a", 0, 0.3244, 0.0702], ["Ir", "4a", 0, 0.1098, 0.7501], ["Ir", "4a", 0, 0.2724, 0.5919], ["Ir", "4a", 0, 0.4512, 0.784], ["Al", "4a", 0, 0.0976, 0.3781], ["Al", "4a", 0, 0.2064, 0.8911], ["Al", "4a", 0, 0.2148, 0.285], ["Al", "4a", 0, 0.3725, 0.5265], ["Al", "4a", 0, 0.445, 0.1673]], "relaxed_in": "r²SCAN", "starting_structure": "a calculated one from the Alexandria database"}, "values": {"sites": {"Ir1": {"isomer_shift_mm_per_s": 1.61, "quadrupole_splitting_mm_per_s": 4.09, "Vzz_1e21_V_per_m2": 26.2, "asymmetry": 0.25, "Vzz_axis": "towards a neighbouring Y"}, "Ir2": {"isomer_shift_mm_per_s": 1.15, "quadrupole_splitting_mm_per_s": -2.19, "Vzz_1e21_V_per_m2": -13.7, "asymmetry": 0.45, "Vzz_axis": "along a"}, "Ir3": {"isomer_shift_mm_per_s": 1.39, "quadrupole_splitting_mm_per_s": 2.68, "Vzz_1e21_V_per_m2": 16.1, "asymmetry": 0.7, "Vzz_axis": "towards a neighbouring Al"}}, "mean_isomer_shift_mm_per_s": 1.39}, "ground_state": {"method": "r²SCAN", "program": "dft", "energy_above_hull_meV_per_atom": 90, "magnetic_order": "none"}, "notes_on_the_results": {"notes": ["The parameters are for atoms at rest. Velocities are for the γ ray of 73 keV. The splitting has the sign of eQVzz, for the ground level's tabulated quadrupole moment Q of +751 mb (Stone, IAEA, INDC(NDS)-0833, 2021). A site's number counts its element's sites in the structure's order.", "By Löwdin's projections in the DFT code, Ir1's d orbitals hold 8.22 electrons, and dxy + dx²−y² − (dxz + dyz)/2 − dz² is −0.06, with z along the axis of Vzz; Ir2's d orbitals hold 8.24 electrons, and dxy + dx²−y² − (dxz + dyz)/2 − dz² is +0.02, with z along the axis of Vzz; Ir3's d orbitals hold 8.23 electrons, and dxy + dx²−y² − (dxz + dyz)/2 − dz² is −0.02, with z along the axis of Vzz. These counts move charge from anions to cations, so they compare only between sites with like neighbours, and to about 0.03 electron. A positive imbalance makes Vzz more positive, but uneven p orbitals, which aren't counted, often outweigh it.", "The isomer shift is against Ir metal, from the density at the nucleus by a straight line that is fitted to the measured shifts of 7 sites. So few sites make the known error itself unsure, and five of them are complex ions, which we calculated in salts of our own choice."]}, "run_times": {"this_property": ["r²SCAN single point with electric field gradients (20 atoms, 560 k-points): 2.6 min on 4 vCPUs (Intel Xeon).", "r²SCAN single point with electric field gradients on a coarser k-mesh as a check (20 atoms, 336 k-points): 2.7 min on 4 vCPUs (Intel Xeon).", "r²SCAN single point (20 atoms, 336 k-points): 21 s on 16 vCPUs (AMD EPYC).", "Together these used 27 vCPU-minutes."]}}